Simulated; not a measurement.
{"formula": "HoTi2Ga4", "space_group": "I4/mmm", "property": "surface energy and work function", "of": {"face": "(1 0 1)", "termination": "half a plane of Ho, with Ti at 1.06 Å beneath it as cut"}, "method": {"name": "r²SCAN on a slab", "program": "our DFT code"}, "notes": ["Those differ slightly, which adds to the error of any difference between the runs, and can by itself fail a check.", "The cut leaves half of one plane on each side, and a face that ends in a whole plane can have very different values.", "The slab is bare and stoichiometric. A learned potential (PET-OMat) chose its cut and starting positions, from which r²SCAN relaxed it.", "The remaining notes are on the crystal's structure and ground state.", "Ho is calculated as trivalent, with its 4f electrons held in the core, so their moment and levels are left out. Its PAW file is pslibrary's, regenerated with an added f projector that was set by agreement with VASP.", "r²SCAN can give a metal moments that are too large, or that the real one lacks, and can choose the wrong order."], "caution": "Some of these results are doubtful; see the notes after them.", "values": {"surface_energy_J_per_m2": null, "work_function_eV": null}, "structure": {"cell": {"a": 6.659, "c": 5.534}, "sites": [["Ho", "2a", 0, 0, 0], ["Ti", "4d", 0, 0.5, 0.25], ["Ga", "8h", 0.3053, 0.3053, 0]], "relaxed_in": "r²SCAN", "starting_structure": "a calculated one from the Materials Project", "slab": {"atoms": 42, "thickness_A": 12.8, "surface_cell": {"a": 6.66, "b": 8.66, "gamma": 90.0}}}, "ground_state": {"method": "r²SCAN", "program": "our DFT code", "energy_above_hull_meV_per_atom": 13, "magnetic_order_without_4f_moments": "antiferromagnetic"}, "notes_on_the_results": {"notes": ["The slab, or the cell that it's set against, may not have kept the crystal's state of spins and orbitals. So its figures are unreliable, and none is given as a value.", "The cut breaks 20.8 Ho–Ga (2.87 to 3.32 Å), 13.9 Ho–Ti (3.61 Å), 13.9 Ti–Ga (2.78 Å), 6.9 Ga–Ga (2.96 Å) and 3.5 Ti–Ti (2.77 Å) bonds per nm², for the two new faces together."], "on_the_method": {"known_error": "None applies, since it gives no value."}}, "run_times": {"this_property": ["The learned potential PET-OMat, first guess at the structure, which DFT may not use (14 atoms): 11 s on 4 vCPUs (Intel Xeon).", "The learned potential PET-OMat, screening and relaxations of candidate slabs, 4 runs: from 50 s (at most 112 atoms, 1 face) to 2.2 min (at most 96 atoms, 11 faces) on 16 vCPUs, summing to 5.0 min.", "Our DFT code, r²SCAN relaxation in a fixed cell, 2 runs (42 atoms, spin-polarised, cell with vacuum): 99 s (30 k-points, 4 steps) and 2.5 min (28 k-points, 5 steps) on 16 vCPUs (AMD EPYC).", "Our DFT code, r²SCAN single point (42 atoms, 63 k-points, spin-polarised, cell with vacuum): 7.3 min on 16 vCPUs (AMD EPYC).", "Our DFT code, r²SCAN single point, 2 runs (14 atoms, spin-polarised): 59 s (840 k-points) and 96 s (1,008 k-points) on 16 vCPUs (AMD EPYC).", "Our DFT code, r²SCAN single point, 2 runs (42 atoms, spin-polarised, cell with vacuum): 9 s (60 k-points) and 12 s (63 k-points) on one H100 GPU.", "Our DFT code, r²SCAN relaxation in a fixed cell (42 atoms, 30 k-points, spin-polarised, cell with vacuum, 6 steps): 41 min on 16 vCPUs (AMD EPYC).", "Our DFT code, r²SCAN relaxation in a fixed cell (28 atoms, 42 k-points, spin-polarised, cell with vacuum, 5 steps): 1.9 min on 16 vCPUs (AMD EPYC).", "Our DFT code, r²SCAN single point, 2 runs (spin-polarised): 48 s (14 atoms, 900 k-points) and 2.5 min (28 atoms, 90 k-points, cell with vacuum) on 16 vCPUs (AMD EPYC).", "Together these used 17 vCPU-hours and 21 s of an H100.", "These runs were for 4 cuts of its faces together."]}}